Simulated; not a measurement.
{"formula": "K2AgF5", "space_group": "C2/c", "property": "effective masses", "method": {"name": "r²SCAN without spin–orbit coupling or phonons, as the bare bands' conductivity masses, averaged over each edge's carriers at 300 K", "program": "The DFT code and BoltzTraP2 26.3.1", "known_error": "We have no test on magnets or on bands as narrow as its holes', whose masses depend strongly on the functional, and whose real carriers often hop as small polarons."}, "notes": ["A carrier's mass is the harmonic mean over directions.", "The distance to the next band is the least at one k-point, among the states within 0.1 eV of the edge.", "The masses are averaged over magnetic domains.", "The moments are held in their order, which a real crystal may have lost at 300 K. Another order, even of nearly the same energy, can halve or double a heavy mass.", "Values are capped at 50 mₑ. A heavier mass is only rough, and the interpolation's noise can make it far too light.", "The remaining notes are on the crystal's structure and ground state.", "r²SCAN can choose the wrong magnetic order, or give one to a crystal that really has none."], "caution": "Some of these results are doubtful; see the notes after them.", "values": {"electron_mass_mₑ": 0.83, "electron_masses_by_direction_mₑ": {"along c": 0.28, "normal to the bc plane": "over 50", "along b": "over 50"}, "electron_density_of_states_mass_mₑ": 6.9, "effective_density_of_conduction_states_at_300_K_per_cm3": 4.6e+20, "distance_to_the_next_conduction_band_of_its_spin_eV": 0.0, "hole_mass_mₑ": 33, "hole_masses_by_direction_mₑ": {"along b": 20, "at 7° from c": 38, "at 7° from the normal to the bc plane": "over 50"}, "hole_density_of_states_mass_mₑ": 14, "effective_density_of_valence_states_at_300_K_per_cm3": 1.4e+21, "distance_to_the_next_valence_band_of_its_spin_eV": 0.0}, "structure": {"cell": {"a": 12.086, "b": 6.018, "c": 8.267, "beta": 109.95}, "sites": [["K", "8f", 0.171, 0.4874, 0.3355], ["Ag", "4a", 0, 0, 0], ["F", "4e", 0, 0.0338, 0.25], ["F", "8f", 0.1292, 0.241, 0.5741], ["F", "8f", 0.1323, 0.234, 0.0566]], "relaxed_in": "r²SCAN", "starting_structure": "a calculated one from the Alexandria database"}, "ground_state": {"method": "r²SCAN", "program": "dft", "energy_above_hull_meV_per_atom": 24, "magnetic_order": "antiferromagnetic"}, "notes_on_the_results": {"notes": ["Electrons: 0.28 mₑ along c, 200 normal to the bc plane and 210 along b, with a harmonic mean of 0.83. Their density-of-states mass, with all bands and valleys, is 6.90 mₑ. At the edge's own wavevector, the next band of its spin lies 0.01 eV higher. Among the states within 0.1 eV of the edge, that vertical distance falls to zero.", "Holes: 19.7 mₑ along b, 37.9 at 7° from c and 70 at 7° from the normal to the bc plane, with a harmonic mean of 32.8. Their density-of-states mass, with all bands and valleys, is 14.3 mₑ. At the edge's own wavevector, the next band of its spin lies 0.09 eV lower. Among the states within 0.1 eV of the edge, that vertical distance falls to zero.", "The gap of these bands, 0.65 eV, is well under HSE06's, 2.29, so a light band's mass is probably too light.", "The magnetic cell is twice as large as the crystal's primitive cell. That folds the bands, so the next band can be the same one, brought from another wavevector.", "The remaining notes are on the crystal's structure and ground state.", "Without a U, the gap in r²SCAN of a compound with moments on an open d shell can be several times too narrow."]}, "run_times": {"this_property": ["r²SCAN single point with band energies, 8 runs (32 atoms, 90 k-points, spin-polarised): from 33 s (bands at 52 k-points) to 3.2 min (bands at 160 k-points) on 16 vCPUs, summing to 12 min.", "BoltzTraP2, band interpolation and Boltzmann transport (32 atoms, 12 bands, 587 irreducible k-points): 41 s on 4 vCPUs (AMD EPYC).", "Together these used 3.1 vCPU-hours."]}}